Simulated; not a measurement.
{"material": "amorphous Ti₃₅Te₆₅ oxide", "nominal_atomic_percent": {"O": 66.67, "Te": 21.67, "Ti": 11.67}, "how_its_cells_were_made": "The learned potential PET-MAD-S 1.6 cooled 6 melts of about 102 atoms (starting temperature 3000 to 3800 K) at 65 to 84 K/ps, with its pressure corrected to DFT's, to 45% of their starting temperature, and then to 300 K in a few ps. VASP, in r²SCAN+rVV10 without spin, then relaxed each glass's atoms and volume at 0 K. Springs kept the hot anions from pairing. So fast a quench leaves more disorder than a real glass has, and the composition may really crystallise or unmix.", "cell": "Number 5 of 6. One cell's values scatter about the glass's.", "atoms_in_the_cell": {"O": 68, "Te": 22, "Ti": 12}, "structure": {"method": "A learned potential's quench, last relaxed in r²SCAN+rVV10 by our DFT code.", "cubic_cell_side_angstrom": 11.391, "positions_angstrom": {"O": [[0.28, 0.18, 0.1], [3.64, 5.28, 1.42], [7.9, 2.41, 0.09], [8.46, 3.06, 3.04], [10.43, 5.55, 7.51], [1.74, 10.19, 9.77], [4.89, 1.17, 0.2], [1.12, 4.61, 9.53], [10.63, 4.28, 0.39], [1.83, 5.09, 6.16], [6.36, 5.39, 8.15], [10.81, 0.24, 8.7], [5.48, 3.87, 2.99], [3.57, 1.21, 6.23], [2.69, 1.1, 3.49], [2.32, 7.73, 5.82], [7.51, 6.84, 5.13], [0.4, 3.12, 7.31], [3.48, 3.39, 7.81], [4.02, 6.07, 7.43], [0.4, 0.1, 2.89], [6.34, 6.68, 10.64], [5.3, 3.2, 6.04], [10.28, 2.85, 9.67], [8.13, 4.98, 0.66], [6.88, 0.3, 9.9], [9.0, 7.49, 10.57], [0.65, 9.77, 7.09], [3.05, 3.39, 4.71], [9.19, 1.68, 6.86], [9.85, 1.2, 4.34], [5.82, 9.12, 1.76], [3.67, 9.9, 7.52], [9.69, 8.82, 5.41], [4.25, 0.79, 8.86], [4.64, 10.77, 3.64], [0.03, 2.86, 2.45], [2.68, 7.85, 11.23], [0.32, 0.63, 6.08], [5.52, 3.62, 0.24], [7.05, 0.84, 3.39], [0.62, 8.25, 3.64], [2.38, 10.44, 5.24], [2.61, 3.36, 0.07], [3.5, 8.13, 3.09], [10.06, 3.8, 5.19], [6.01, 6.6, 2.75], [0.99, 5.44, 2.25], [8.24, 7.3, 7.72], [3.81, 5.34, 10.05], [7.15, 11.22, 1.24], [10.12, 6.83, 1.41], [4.3, 10.14, 10.39], [6.1, 2.78, 9.0], [4.54, 5.68, 4.96], [4.59, 7.97, 8.91], [9.8, 9.59, 2.64], [3.11, 10.77, 1.27], [5.99, 0.6, 7.03], [2.07, 7.76, 8.42], [9.56, 0.89, 1.71], [11.26, 9.13, 0.32], [7.13, 9.44, 4.25], [5.44, 8.25, 6.23], [8.62, 4.95, 9.48], [9.31, 10.58, 11.01], [11.36, 6.15, 4.93], [10.92, 8.62, 9.19]], "Te": [[8.24, 5.43, 7.67], [0.7, 2.82, 9.12], [2.16, 11.21, 6.9], [1.7, 6.7, 4.28], [8.65, 2.52, 5.02], [7.75, 6.78, 0.52], [10.86, 7.39, 11.11], [10.12, 0.04, 6.94], [3.3, 0.28, 11.02], [0.39, 7.99, 7.57], [6.15, 5.3, 4.15], [2.76, 10.52, 3.24], [7.48, 10.28, 11.04], [2.27, 5.2, 11.15], [10.05, 8.05, 3.74], [5.38, 10.74, 8.28], [4.63, 7.63, 1.72], [4.24, 1.96, 4.58], [0.37, 1.71, 3.91], [4.16, 3.46, 1.53], [7.42, 8.48, 6.0], [10.68, 4.73, 2.25]], "Ti": [[6.35, 10.48, 3.04], [10.61, 10.86, 1.5], [7.99, 1.64, 2.01], [11.34, 4.68, 6.3], [3.55, 4.52, 6.33], [3.85, 7.82, 6.98], [9.12, 3.78, 10.79], [11.35, 10.47, 10.13], [4.93, 2.29, 7.63], [3.02, 8.74, 9.83], [5.15, 6.22, 9.21], [6.2, 2.16, 10.65]]}}, "density": {"method": "The volume that VASP's r²SCAN+rVV10 gave after the learned potential's quench.", "known_error": "It was 4% from the measured density (root mean square) in 45 oxide glasses and dense films.", "g_per_cm3": 5.02}, "thermal_conductivity": {"method": "Calculated by the harmonic theory of Allen and Feldman, in r²SCAN+rVV10 without spin, by our plane-wave PAW DFT code. That relaxed the cell's atoms again at its volume, to 0.003 eV/Å, and found its force constants by perturbation theory, at 500 eV and Γ. They were interpolated to 4×4×4 wavevectors, with the long-ranged forces of the Born charges. A mode's diffusivity sums its couplings to the others by the heat flux, and we gave that sum's delta function a Gaussian's standard deviation of 0.99 meV, which is four spacings of the lower half of the modes. The modes have Bose–Einstein statistics, and the structure is frozen at every temperature. Anharmonicity, the long free paths of sound waves, any electrons' heat and a film's interfaces are left out.", "known_error": "It usually reads low, and it failed its check on films. For about 55 bulk oxide glasses at room temperature, it gave a median 0.8 of the measured value, and 0.65 to 1.1 for eight in ten. About a quarter of those were measured as diffusivities, which we multiplied by our own heat capacities. For 19 oxide and nitride films the median was 0.8 too, but that range was 0.5 to 1.6, and it predicted the changes between one laboratory's films no better than assuming none. In–Zn and In–Ga–Zn oxides read 0.45 to 0.75, and no oxide of Hf or Zr could be checked. Other temperatures are nearly unchecked, and the cold values can be much lower still, as Si₃N₄'s was at 100 K.", "at_300_k_w_per_m_k": 0.642, "along_x_y_and_z_at_300_k_w_per_m_k": [0.637, 0.62, 0.669], "by_temperature_w_per_m_k": {"100 K": 0.341, "150 K": 0.457, "200 K": 0.54, "250 K": 0.599, "300 K": 0.642, "400 K": 0.697, "500 K": 0.729, "600 K": 0.749}}, "dielectric_response": {"method": "Perturbation theory in r²SCAN+rVV10 by our DFT code, on a shifted 2×2×2 mesh, with the ions' part from the harmonic modes at Γ. One soft mode can dominate that part in a cell.", "known_error": "These weren't themselves checked against measurements. In 356 oxide cells both constants were a median 2% above those of a method in VASP, whose static constant erred by about 25% against measured oxides. That one was 1.6 to 1.8 times too high for five of nine films with much La or Zr, and only 0.4 to 0.6 of the four highest measured constants, those of Nb₂O₅, SrTa₂O₆, LaLuO₃ and a bismuth borate.", "electronic_dielectric_constant": 4.85, "static_dielectric_constant": 27.0, "mean_born_charges_e": {"O": -2.37, "Te": 4.53, "Ti": 5.13}}, "run_times": ["r²SCAN+rVV10 relaxation, perturbation theory with a field and Allen–Feldman sums in our DFT code (102 atoms): 738 s on 16 vCPUs (AMD EPYC)."]}